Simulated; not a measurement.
{"formula": "K2PtAs2", "space_group": "Cmcm", "property": "band gap under pressure", "method": {"name": "r²SCAN+rVV10, from cells of slightly less and more volume with the shape and atoms relaxed, at 0 K", "program": "dft", "known_error": "In our tests of r²SCAN on nine mostly stiff crystals without moments, the gap's dE/d ln V was on average 1.0 eV from the measured one and its dE/dP 7 meV per GPa, though a soft crystal's error per GPa can be many times that."}, "notes": ["The slopes leave out spin–orbit coupling, which can change them."], "caution": "The crystal's structure or ground state is in some doubt; see the notes after the results.", "structure": {"cell": {"a": 6.339, "b": 14.304, "c": 6.02}, "sites": [["K", "4c", 0, 0.203, 0.25], ["K", "4c", 0, 0.5806, 0.25], ["Pt", "4a", 0, 0, 0], ["As", "8g", 0.1913, 0.888, 0.25]], "relaxed_in": "r²SCAN+rVV10", "starting_structure": "a calculated one from the Materials Project"}, "values": {"gap_slope_with_pressure_meV_per_GPa": -149, "gap_slope_with_log_volume_eV": 3.89, "least_direct_gap_slope_with_log_volume_eV": 1.58, "hydrostatic_bulk_modulus_GPa": 26.1}, "ground_state": {"method": "r²SCAN+rVV10", "program": "dft", "energy_above_hull_meV_per_atom": 8, "band_gap_eV": 0.29, "band_gap_with_spin_orbit_eV": 0.32, "magnetic_order": "none"}, "notes_on_the_results": {"notes": ["With 1% less and more volume (steps of 0.01 in ln V), and the shape and atoms relaxed, the pressure changes by +0.27 and −0.25 GPa, which is a bulk modulus of 26.1 GPa. Each 1% of volume changes a by 0.44%, b by 0.24% and c by 0.31%.", "The r²SCAN+rVV10 gap changes by −39 meV when squeezed and by +39 meV when stretched, so dE/d ln V is 3.89 eV and dE/dP is −148.7 meV per GPa.", "The least direct gap changes by −16 meV when squeezed and by +16 meV when stretched, so its dE/d ln V is 1.58 eV and its dE/dP is −60.3 meV per GPa.", "The remaining notes are on the crystal's structure and ground state.", "In r²SCAN+rVV10, a gap as narrow as this crystal's is often half the real one, or less."]}, "run_times": {"this_property": ["r²SCAN+rVV10 relaxation in a fixed cell, 8 runs (10 atoms, 144 k-points): from 8 s (1 step) to 19 s (4 steps) on 16 vCPUs (AMD EPYC), summing to 1.7 min.", "r²SCAN+rVV10 single point with band energies, 3 runs (10 atoms, 96 k-points, bands at 100 k-points): 11 to 12 s each on 16 vCPUs (AMD EPYC), summing to 34 s.", "Together these used 36 vCPU-minutes."]}}